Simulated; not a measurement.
{"formula": "TaVIrPt", "space_group": "Pmmm", "property": "Mössbauer parameters", "of": {"nucleus": "193Ir"}, "method": {"name": "r²SCAN", "program": "dft", "known_error": "These runs use the DFT code's usual PAW data, as the ground state did."}, "notes": ["The hyperfine field rests on the calculated magnetic order, leaves out its orbital and dipolar parts, which can be as large, and isn't given as a value. It has hardly been tested at this nucleus, and may be several times off.", "Spin–orbit coupling is left out, which can move the gradients at and beside Ta, Ir and Pt. In our tests it moved some heavy elements' by next to nothing, and Bi's in Bi₂Se₃ by over half.", "The gradients are those of the magnetic state, whose order, uneven filling of the orbitals or slight distortion can give a site a gradient or an asymmetry that the structure's symmetry forbids."], "caution": "The crystal's structure or ground state is in some doubt; see the notes after the results.", "structure": {"cell": {"a": 3.902, "b": 3.88, "c": 3.975}, "sites": [["Ta", "1a", 0, 0, 0], ["V", "1d", 0.5, 0, 0.5], ["Ir", "1f", 0.5, 0.5, 0], ["Pt", "1g", 0, 0.5, 0.5]], "relaxed_in": "r²SCAN", "starting_structure": "a calculated one from the Alexandria database"}, "values": {"sites": {"Ir": {"isomer_shift_mm_per_s": 0.9, "quadrupole_splitting_mm_per_s": -1.2, "Vzz_1e21_V_per_m2": -7.77, "asymmetry": 0.04, "Vzz_axis": "along b", "contact_hyperfine_field_T": null}}}, "ground_state": {"method": "r²SCAN", "program": "dft", "energy_above_hull_meV_per_atom": 25, "magnetic_order": "antiferromagnetic"}, "notes_on_the_results": {"notes": ["The parameters are for atoms at rest. Velocities are for the γ ray of 73 keV. The splitting has the sign of eQVzz, for the ground level's tabulated quadrupole moment Q of +751 mb (Stone, IAEA, INDC(NDS)-0833, 2021).", "At Ir the calculation gives a contact hyperfine field of zero.", "By Löwdin's projections in the DFT code, Ir's d orbitals hold 7.95 electrons, and dxy + dx²−y² − (dxz + dyz)/2 − dz² is −0.03, with z along the axis of Vzz. These counts move charge from anions to cations, so they compare only between sites with like neighbours, and to about 0.03 electron. A positive imbalance makes Vzz more positive, but uneven p orbitals, which aren't counted, often outweigh it.", "The isomer shift is against Ir metal, from the density at the nucleus by a straight line that is fitted to the measured shifts of 7 sites. So few sites make the known error itself unsure, and five of them are complex ions, which we calculated in salts of our own choice.", "The remaining notes are on the crystal's structure and ground state.", "Only some starts reach its moments, and DFT often gives such a metal moments that the real one lacks, so this one's may not be real."]}, "run_times": {"this_property": ["r²SCAN single point with electric field gradients (8 atoms, 3,328 k-points, spin-polarised): 2.1 min on 16 vCPUs (Intel Xeon).", "r²SCAN single point with electric field gradients on a coarser k-mesh as a check (8 atoms, 1,408 k-points, spin-polarised): 1.7 min on 16 vCPUs (Intel Xeon).", "r²SCAN single point (8 atoms, 1,728 k-points, spin-polarised): 91 s on 16 vCPUs (AMD EPYC).", "Together these used 86 vCPU-minutes."]}}